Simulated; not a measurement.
{"molecule": "BClBr2", "what": "The cross section and rate for the ionisation of dibromochloroborane by electrons, with its polarisability, in the gas", "formula": "BBr2Cl", "about": "Each species is calculated as one molecule in vacuum, in its lowest form found. Molecules are chosen to fill series, and some have never been made.", "series": ["The ions of MClBr2, in the gas", "The ions of BBr2X, in the gas", "The ions of BClX2, in the gas", "The ions of BCl₃₋ₙBrₙ, in the gas", "The ions of BClBrₙ, in the gas"], "method": {"structure": "The lowest form found of the neutral, a singlet, from starts that the learned potential OrbMol-v2 proposed. It was relaxed in ωB97X-D3(BJ), in PySCF.", "cross_section": "The binary-encounter-Bethe (BEB) model of Kim and Rudd (Phys. Rev. A 50, 3954), a formula with no fitted constant, on the binding and kinetic energies of Hartree–Fock orbitals from PySCF 2.15.1. Those are in def2-TZVP. The level with the largest share (94%) of the orbital that ωB97X-D3(BJ)'s ion lacks is moved to ωB97M-V's vertical ionisation energy, as is any that lies above that, and the others keep Hartree–Fock's energies, which are often too deep. The rates depend strongly on those levels, so they're rougher than the peak. It's the total over all the ions that a collision gives, but leaves out excitation followed by autoionisation. Orbitals of like energies are listed together. Atoms beyond Ne have that basis uncontracted, and SBKJC core potentials, after Huo and Kim (Chem. Phys. Lett. 319, 576). Ionisation from those cores is left out.", "on_G₀W₀'s_levels": "The same sum, on ωB97X-D3(BJ)'s orbitals in that basis, with their binding energies from PySCF's G₀W₀ (density-fitted, by analytic continuation), and with no level moved. Each estimates a band of the photoelectron spectrum, without spin–orbit coupling, though beyond about 20 eV a real band often breaks up into satellites. Levels that DFT puts deeper than 40 eV only keep DFT's energies, and are marked so. A level's make-up is Löwdin's, in the free atoms' orbitals.", "dipole_and_polarisability": "ωB97M-V without its VV10 term, in PySCF, with all electrons in x2c-TZVPPall and diffuse functions. The polarisability is the electronic part alone, from the dipole in small static fields."}, "checks_against_measurements": ["On 13 measured peak cross sections of main-group molecules (etchants, CO2 and halides of Si, Ga, Ge and Sn), BEB on Hartree–Fock's levels is off by a mean of 1.54 Å² (20.6%), and it misses the limits that were set beforehand (20% in values, 50% in their differences, and 85% of those with the right sign). Its mean signed error is -9.8%, and its largest is 3.71 Å². Its differences between related molecules are 38% off, and 10 of the 11 that are clearly not zero have the right sign. On those 13, BEB on G₀W₀'s levels is off by 22.7%, and misses the limits too. On 7 more (alcohols, oxides of nitrogen and C2H2), which are too few to judge, the two are off by 12.5% and 20.6%, or 16.1% and 19.5% with a rough value for SiMe4.", "The rates, and the cross sections away from the peak, aren't checked.", "On 240 measured photoelectron bands up to 20 eV, of 50 small closed-shell molecules with no metal (matched in order), G₀W₀ is off by a mean of 0.24 eV (1.6%) and at most 1.0 eV, which passes the limit of 3% that was set beforehand. On 58 measured first bands of closed shells, many with heavy atoms, G₀W₀ is off by a mean of 0.15 eV (1.3%) and at most 0.5 eV, which passes the limit of 3% that was set beforehand. Radicals' aren't checked.", "On 16 measured polarisabilities (of hydrides, halides, three metallocenes and OsO4), ωB97M-V is off by a mean of 0.31 Å³ (3.6%), which passes the limit of 6% that was set beforehand, as do its trends. Its mean signed error is -2.2%, and its largest is 0.93 Å³. Its differences between related molecules are 11% off, and 23 of the 23 that are clearly not zero have the right sign."], "vertical_ionisation_energy_eV": {"ωB97M-V": 10.76, "PBE0-D3(BJ)": 10.45, "r²SCAN-D4": 10.27, "B2GP-PLYP-D3(BJ)": 10.67, "CCSD(T)": 10.83}, "Hartree–Fock_orbitals_[binding_eV,kinetic_eV,electrons]": [[11.3, 20.4, 2, "moved to the ionisation energy"], [11.8, 18.4, 2], [12.3, 19.4, 4], [12.7, 23.9, 2], [14.5, 19.6, 2], [15.7, 21.3, 4], [18.7, 25.5, 2], [28.7, 14.1, 2], [29.4, 14.4, 2], [31.4, 15.6, 2], [211.4, 297.0, 2]], "BEB_cross_section_Å²": {"12 eV": 0.199, "15 eV": 1.74, "20 eV": 4.81, "30 eV": 8.73, "50 eV": 11.7, "70 eV": 12.0, "100 eV": 11.4, "200 eV": 8.68, "500 eV": 4.92, "1000 eV": 2.94}, "its_peak": {"eV": 66, "Å²": 12.0}, "BEB_rate_coefficient_for_Maxwellian_electrons_m³_per_s": {"kT = 2 eV": {"value": 2.4e-16, "with_the_methods'_highest_and_lowest_ionisation_energies": [2.3e-16, 2.7e-16]}, "kT = 3 eV": {"value": 2.3e-15, "with_the_methods'_highest_and_lowest_ionisation_energies": [2.3e-15, 2.5e-15]}, "kT = 5 eV": {"value": 1.6e-14, "with_the_methods'_highest_and_lowest_ionisation_energies": [1.6e-14, 1.7e-14]}, "kT = 10 eV": {"value": 8.7e-14, "with_the_methods'_highest_and_lowest_ionisation_energies": [8.7e-14, 8.9e-14]}}, "on_G₀W₀'s_levels": {"G₀W₀_levels_[binding_eV,kinetic_eV,electrons,make-up]": [[10.8, 20.8, 2, "91% Br 4p"], [11.3, 18.6, 2, "100% Br 4p"], [11.8, 20.0, 4, "74% Br 4p, 24% Cl 3p"], [12.1, 23.9, 2, "63% Cl 3p, 36% Br 4p"], [13.7, 19.2, 2, "50% Cl 3p, 24% B 2p"], [14.8, 21.4, 4, "44% Br 4p, 29% Cl 3p"], [17.4, 26.0, 2, "33% Cl 3p, 27% Br 4p"], [24.6, 14.3, 2, "79% Br 4s, 20% B 2p"], [25.1, 14.7, 2, "58% Br 4s, 20% Cl 3s"], [26.7, 15.8, 2, "55% Cl 3s"], [190.5, 296.5, 2, "100% B 1s", "DFT's"]], "BEB_cross_section_Å²": {"12 eV": 0.296, "15 eV": 2.17, "20 eV": 5.58, "30 eV": 9.86, "50 eV": 12.9, "70 eV": 13.2, "100 eV": 12.5, "200 eV": 9.39, "500 eV": 5.29, "1000 eV": 3.15}, "its_peak": {"eV": 64, "Å²": 13.3}, "BEB_rate_coefficient_for_Maxwellian_electrons_m³_per_s": {"kT = 2 eV": 3e-16, "kT = 3 eV": 2.8e-15, "kT = 5 eV": 1.9e-14, "kT = 10 eV": 9.9e-14}, "agreement": "Its first level, at 10.84 eV, is within 1% of ωB97M-V's vertical ionisation energy without its spin–orbit shift. Its peak is 10% above that on Hartree–Fock's levels, and its rate at kT = 3 eV is 21% above theirs."}, "in_ωB97M-V": {"dipole_moment_D": 0.01, "mean_polarisability_Å³": 10.5}, "atoms_in_ωB97X-D3(BJ)_Å": "B 0.000 0.000 0.000; Cl 0.354 1.031 -1.347; Br 1.317 -0.319 1.325; Br -1.707 -0.810 0.153", "run_times": ["ωB97X-D3(BJ) relaxations of a neutral species, with its vibrations, and its single points in four functionals and with spin–orbit coupling, and its ions at that structure, its Hartree–Fock orbitals and its dipole in small fields, in PySCF (4 atoms): 359 s on 4 vCPUs (AMD EPYC).", "ωB97X-D3(BJ) single points of a neutral and its cation, with the neutral's Hartree–Fock orbitals and G0W0 levels, in PySCF (4 atoms): 48 s on 4 vCPUs (AMD EPYC)."]}